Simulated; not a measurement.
{"formula": "MgHg2CdTe4", "space_group": "I-42m", "property": "Pockels effect", "method": {"name": "r²SCAN perturbation theory for χ⁽²⁾, the Raman tensors and the Born charges, and r²SCAN+rVV10 finite displacements for the vibrations at Γ, in a clamped cell at 0 K and at low optical frequency", "program": "The DFT code, with our own scripts for combining those by Veithen, Gonze and Ghosez's formula", "known_error": "In our tests on three crystals whose gaps in r²SCAN are under 1.5 eV, CdSe's r was 0.9 times the measured one, GaAs's 1.4 times, and CuCl's had the wrong sign."}, "notes": ["r is in Voigt's notation, with x, y and z along a, b and c. Symmetry gives the entries that aren't listed, and all change sign in the inverted crystal.", "Each largest value is over all polarisations of the light and directions of the field. The field's sense, which isn't given, is the one that makes r positive, and its parts' signs follow that.", "A field E changes the refractive index n by −n³rE/2.", "If spin–orbit coupling, which this response leaves out, makes the real gap narrower than r²SCAN's is without it, the electrons' response is probably larger, and if it closes or inverts the gap these values don't hold.", "The tests that give the known error had no compound of Hg.", "The remaining notes are on the crystal's structure and ground state.", "The ground state's two gaps alone don't show whether spin–orbit coupling has inverted the bands.", "Without spin–orbit coupling, a narrow gap in r²SCAN+rVV10 of a compound of Sb, Te, Hg or Tl can be too wide as well as too narrow.", "With spin–orbit coupling a gap in r²SCAN+rVV10 is usually too narrow, unless the bands are inverted, so it needn't be nearer the real one than the gap without."], "structure": {"cell": {"a": 6.513, "c": 12.954}, "sites": [["Mg", "2a", 0, 0, 0], ["Hg", "4d", 0, 0.5, 0.25], ["Cd", "2b", 0, 0, 0.5], ["Te", "8i", 0.2475, 0.2475, 0.1231]], "relaxed_in": "r²SCAN+rVV10", "starting_structure": "a calculated one from the Alexandria database"}, "values": {"largest_r_pm_per_V": 13.5, "largest_n3r_pm_per_V": 357, "largest_n3r_over_the_permittivity_along_the_field_pm_per_V": 23.7, "of_the_largest_r": {"light_polarised": "at θ = 49° from z and φ = 45° from x", "field": "at θ = 68° from z and φ = 45° from x", "electrons_part_pm_per_V": 8.17, "ions_part_pm_per_V": 5.33, "clamped_permittivity_along_the_field": 15.3, "vibrations_that_give_most": [{"frequency_cm-1": 23, "part_pm_per_V": 4.33, "kinetic_energy": "38% on Te, 35% on Hg and 24% on Cd"}]}, "of_the_largest_n3r_over_the_permittivity": {"light_polarised": "at θ = 52° from z and φ = 45° from x", "field": "at θ = 56° from z and φ = 45° from x", "refractive_index": 2.982, "r_pm_per_V": 13.2, "electrons_part_pm_per_V": 8.29, "ions_part_pm_per_V": 4.95, "clamped_permittivity_along_the_field": 14.8, "vibrations_that_give_most": [{"frequency_cm-1": 23, "part_pm_per_V": 3.79, "kinetic_energy": "38% on Te, 35% on Hg and 24% on Cd"}]}, "r_pm_per_V": {"r41": -12.7, "r63": -8.81}, "electrons_parts_pm_per_V": {"r41": -7.28, "r63": -7.01}, "ions_parts_pm_per_V": {"r41": -5.38, "r63": -1.8}, "refractive_indices_for_light_polarised": {"across c": 3.003, "along c": 2.948}}, "ground_state": {"method": "r²SCAN+rVV10", "program": "dft", "energy_above_hull_meV_per_atom": 11, "magnetic_order": "none"}, "notes_on_the_results": {"notes": ["The electrons' response keeps r²SCAN's own gap, which is about 0.7 eV on its k-mesh, though a mesh can miss the band edges. The cell is clamped, as above its acoustic resonances, so the part that a piezoelectric strain adds is left out.", "The product n³r is largest for about the same light and field as r."]}, "run_times": {"this_property": ["r²SCAN DFPT Raman tensors and χ⁽²⁾ with their ground state (8 atoms, 4×4×4 k-mesh, 7×7×7 k-mesh for the density and further k-points of its own for the field's response): 13 min on 16 vCPUs (AMD EPYC).", "r²SCAN+rVV10 finite-difference Γ-point phonons with their ground state (8 atoms, 147 k-points): 59 s on 16 vCPUs (AMD EPYC).", "r²SCAN DFPT permittivity and Born charges with their ground state (8 atoms, 147 k-points, further k-points of its own for the field's response): 44 s on 16 vCPUs (AMD EPYC).", "Together these used 3.8 vCPU-hours."]}}